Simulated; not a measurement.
{"material": "amorphous Hf₈₀Ta₂₀ oxide", "nominal_atomic_percent": {"Hf": 25.81, "O": 67.74, "Ta": 6.45}, "how_its_cells_were_made": "The learned potential PET-MAD-S 1.6 cooled 6 melts of about 98 atoms (starting temperature 4300 to 4500 K) at 94 to 99 K/ps, with its pressure corrected to DFT's, to 45% of their starting temperature, and then to 300 K in a few ps. VASP, in r²SCAN+rVV10 without spin, then relaxed each glass's atoms and volume at 0 K. Springs kept the hot anions from pairing. So fast a quench leaves more disorder than a real glass has, and the composition may really crystallise or unmix.", "cells": 6, "density": {"method": "The volume that VASP's r²SCAN+rVV10 gave after the learned potential's quench.", "known_error": "It was 4% from the measured density (root mean square) in 45 oxide glasses and dense films.", "g_per_cm3": 9.01}, "thermal_conductivity": {"method": "Calculated by the harmonic theory of Allen and Feldman, in r²SCAN+rVV10 without spin, by our plane-wave PAW DFT code. That relaxed each cell's atoms again at its volume, to 0.003 eV/Å, and found its force constants by perturbation theory, at 500 eV and Γ. They were interpolated to 4×4×4 wavevectors, with the long-ranged forces of the Born charges. A mode's diffusivity sums its couplings to the others by the heat flux, and we gave that sum's delta function a Gaussian's standard deviation of 1.1 to 1.2 meV, which is four spacings of the lower half of the modes. The modes have Bose–Einstein statistics, and the structure is frozen at every temperature. Anharmonicity, the long free paths of sound waves, any electrons' heat and a film's interfaces are left out.", "known_error": "It usually reads low, and it failed its check on films. For about 55 bulk oxide glasses at room temperature, it gave a median 0.8 of the measured value, and 0.65 to 1.1 for eight in ten. About a quarter of those were measured as diffusivities, which we multiplied by our own heat capacities. For 19 oxide and nitride films the median was 0.8 too, but that range was 0.5 to 1.6, and it predicted the changes between one laboratory's films no better than assuming none. In–Zn and In–Ga–Zn oxides read 0.45 to 0.75, and no oxide of Hf or Zr could be checked. Other temperatures are nearly unchecked, and the cold values can be much lower still, as Si₃N₄'s was at 100 K.", "numerical_tests": "In tests on three to fourteen oxide cells each, other k-points, a higher cutoff or HSE06 moved the value at 300 K by under 2%. Twice the atoms moved Al₂O₃'s by 2%, and SiO₂'s by −1 ± 8%. VASP's force constants, with our own sum, agreed within 3% in two cells.", "cautions": ["Some of these results are doubtful; see the notes after them."], "at_300_k_w_per_m_k": 0.785, "its_standard_error_over_the_cells": 0.02, "by_cell_at_300_k_w_per_m_k": {"1": 0.821, "2": 0.831, "3": 0.727, "4": 0.804, "5": 0.787, "6": 0.74}, "thermal_diffusivity_at_300_k_mm2_per_s": 0.318, "by_temperature_w_per_m_k": {"100 K": 0.387, "150 K": 0.53, "200 K": 0.641, "250 K": 0.724, "300 K": 0.785, "400 K": 0.863, "500 K": 0.907, "600 K": 0.934}, "notes_on_the_results": {"cautions": ["In cell 4, some interpolated modes away from Γ are imaginary, and are left out."]}}, "minimum_thermal_conductivity": {"method": "Cahill and Pohl's formula, for comparison, with the speeds of sound from Voigt's averages of VASP's r²SCAN+rVV10 elastic constants. For those a learned potential proposed how the ions follow a strain.", "known_error": "For about 75 oxides and nitrides, the value at 300 K was a median 1.0 times the measured one, and 0.7 to 1.6 for eight in ten. Such cells' Young's moduli average about a fifth under the measured ones, so the speeds are probably a tenth low.", "longitudinal_and_transverse_speeds_km_per_s": [4.47, 2.38], "at_300_k_w_per_m_k": 0.87, "at_high_temperature_w_per_m_k": 0.95}, "thermodynamics": {"method": "Our harmonic sums over the same r²SCAN+rVV10 modes of our DFT code, at constant volume.", "known_error": "They weren't checked against measurements. They leave out anharmonicity, expansion, the glass transition and the configurational entropy.", "heat_capacity_j_per_g_k": {"100 K": 0.118, "150 K": 0.173, "200 K": 0.217, "250 K": 0.25, "300 K": 0.274, "400 K": 0.305, "500 K": 0.324, "600 K": 0.335}, "vibrational_entropy_at_300_k_j_per_k_and_mole_of_atoms": 20.4, "zero_point_energy_mev_per_atom": 68.4}, "vibrations": {"method": "Our sums over the same harmonic r²SCAN+rVV10 modes and Allen–Feldman diffusivities of our DFT code, with the cells pooled. A participation ratio is 1 where all atoms share a mode's energy equally.", "known_error": "They weren't checked against measurements. In four cells of various glasses, VASP's wavenumbers agreed within about 5 cm⁻¹ (root mean square). So small a cell describes the lowest band poorly, and overstates a localised mode's participation ratio.", "columns": ["per cent of the modes", "their mean diffusivity in mm²/s", "per cent of the conductivity at 300 K", "their mean participation ratio at Γ", "per cent of the infrared intensity at Γ, by the Born charges of every cell"], "by_wavenumber_per_cm": {"0 to 50": [2.1, 0.732, 6.5, 0.19, 0.1], "50 to 100": [8.6, 0.432, 15.3, 0.24, 0.7], "100 to 150": [9.9, 0.368, 14.8, 0.27, 1.3], "150 to 200": [9.2, 0.307, 11.1, 0.33, 2.9], "200 to 250": [8.3, 0.234, 7.4, 0.35, 6.1], "250 to 300": [6.8, 0.257, 6.3, 0.33, 10.1], "300 to 350": [6.5, 0.28, 6.2, 0.33, 12.8], "350 to 400": [6.3, 0.28, 5.6, 0.32, 11.5], "400 to 450": [6.6, 0.282, 5.5, 0.32, 12.3], "450 to 500": [6.8, 0.286, 5.4, 0.31, 10.1], "500 to 550": [6.1, 0.27, 4.2, 0.29, 8.0], "550 to 600": [5.1, 0.29, 3.4, 0.26, 6.5], "600 to 650": [4.7, 0.304, 3.0, 0.26, 5.4], "650 to 700": [3.1, 0.326, 1.9, 0.26, 3.8], "700 to 750": [3.0, 0.315, 1.6, 0.24, 2.1], "750 to 800": [2.8, 0.273, 1.1, 0.21, 2.5], "800 to 850": [2.3, 0.167, 0.5, 0.14, 2.0], "850 to 900": [1.0, 0.102, 0.1, 0.07, 0.8], "900 to 950": [0.5, 0.065, 0.0, 0.05, 0.8], "950 to 1000": [0.3, 0.071, 0.0, 0.04, 0.2]}}, "dielectric_response": {"method": "Perturbation theory in r²SCAN+rVV10 by our DFT code, on a shifted 2×2×2 mesh, with the ions' part from the harmonic modes at Γ. One soft mode can dominate that part in a cell, so these are medians over every cell.", "known_error": "These weren't themselves checked against measurements. In 356 oxide cells both constants were a median 2% above those of a method in VASP, whose static constant erred by about 25% against measured oxides. That one was 1.6 to 1.8 times too high for five of nine films with much La or Zr, and only 0.4 to 0.6 of the four highest measured constants, those of Nb₂O₅, SrTa₂O₆, LaLuO₃ and a bismuth borate.", "electronic_dielectric_constant": 4.37, "static_dielectric_constant": 19.7, "mean_born_charges_e": {"Hf": 5.05, "O": -2.49, "Ta": 5.96}}, "run_times": ["r²SCAN+rVV10 relaxation, perturbation theory with a field and Allen–Feldman sums in our DFT code, 6 runs (96 to 103 atoms): 670 to 906 s each on 16 vCPUs (AMD EPYC)."]}